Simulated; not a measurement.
{"formula": "ZnPtCl6", "space_group": "C2", "property": "spin–orbit splittings at the band edges", "method": {"name": "r²SCAN with spin–orbit coupling", "program": "dft", "known_error": "In our tests on 11 semiconductors with no atom heavier than tellurium, r²SCAN's split-off energies were typically 5% under the measured ones (in Carrier and Wei, arXiv:cond-mat/0403409), while its gaps are usually too narrow, and its spin splittings have had only one test against measurement (Sakano et al., arXiv:1205.3005)."}, "notes": ["The bands, and so the gap, were made self-consistent with spin–orbit coupling, with no atom moved.", "Coordinates of k are in the reciprocal axes of the conventional cell.", "The remaining notes are on the crystal's structure and ground state.", "In our tests on compounds of Rh, Ir, Pd, Pt or Au with oxygen or a halogen, the gap in r²SCAN+rVV10 was typically 30 to 50% narrower than HSE06's, which may itself be too wide."], "structure": {"cell": {"a": 6.09, "b": 10.492, "c": 6.062, "beta": 108.92}, "sites": [["Zn", "2a", 0, 0, 0], ["Pt", "2a", 0, 0.3338, 0], ["Cl", "4c", 0.2228, 0.1744, 0.2363], ["Cl", "4c", 0.2392, 0.3385, 0.7685], ["Cl", "4c", 0.2385, 0.4885, 0.2349]], "relaxed_in": "r²SCAN+rVV10", "starting_structure": "a guess, made by putting other elements into another crystal's structure, and relaxing or resizing it with learned potentials"}, "values": {"r²SCAN_gap_without_the_coupling_eV": 2.09, "r²SCAN_gap_with_the_coupling_eV": 2.11, "valence_top_at": "near k = (0.52, 0.02, −0.56)", "conduction_bottom_at": "near k = (0.01, 0.96, −0.5)", "valence_spin_splitting_meV": 11, "conduction_spin_splitting_meV": 1, "conduction_spin_splitting_coefficient_α_eV_Å": "under 0.05"}, "ground_state": {"method": "r²SCAN+rVV10", "program": "dft", "energy_above_hull_meV_per_atom": 0, "magnetic_order": "none"}, "notes_on_the_results": {"notes": ["Without the coupling, neither edge is a threefold level that lies clear of the other bands, so no split-off energy is given.", "Spins at the valence edge: the band's two branches lie 11 meV apart, with their spins roughly along [2 0 −3]. The edge is a valley away from the k-points at which time reversal makes them meet, so it has no linear coefficient.", "Spins at the conduction edge: the band's two branches lie 1.3 meV apart. The edge lies 0.029 Å⁻¹ from the zone-boundary point k = (0, 1, 0.5), where time reversal makes them meet, and under 1 meV lower than the band there. Near that point they have no splitting that is linear in k, or one with a coefficient under 0.05 eV Å. The fit gives about 0.032, which is too small to be resolved here."]}, "run_times": {"this_property": ["r²SCAN single point, 2 runs (8 atoms): 16 s (60 k-points) and 24 s (6×6×6 k-mesh) on 4 vCPUs (Intel Xeon).", "r²SCAN single point with band energies, 3 runs (8 atoms, 60 k-points): from 10 s (bands at 32 k-points) to 23 s (bands at 94 k-points) on 4 vCPUs, summing to 44 s.", "r²SCAN+SOC single point with band energies (8 atoms, 60 k-points, with a search for the band edges over many further k-points): 24 s on 16 vCPUs (Intel Xeon).", "Together these used 12 vCPU-minutes."]}}